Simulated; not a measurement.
{"formula": "SrInMoF6", "space_group": "P-31c", "property": "band gap", "method": {"name": "HSE06, without phonons or spin–orbit coupling", "program": "dft", "known_error": "In our one test on a magnet of a 4d or 5d metal HSE06's gap was about 2 eV wider than the measured one, and in 44 magnetic insulators of 3d metals it missed by 0.7 eV on average."}, "notes": ["The least direct gap is taken within one spin.", "HSE06's band edges were sought on its k-mesh, at points where the ground state's bands lie at or near their edges, and where its own levels pointed to a narrower gap. So a place that symmetry doesn't fix is usually taken from those bands, and is only rough.", "Excitations within a partly filled d shell can absorb light far below this gap.", "HSE06 with spin–orbit coupling isn't set up here for magnets.", "Spin–orbit coupling, which is left out, may change this gap.", "An atomic sphere holds only a third to three quarters of a 4d or 5d ion's spin.", "Coordinates of k are in the reciprocal axes of the conventional cell.", "The remaining notes are on the crystal's structure and ground state.", "The gap in r²SCAN+U may be too narrow, but a U on Mo or W can also open a gap in a crystal that is really a metal.", "r²SCAN+U can choose the wrong magnetic order, or give one to a crystal that really has none."], "caution": "The crystal's structure or ground state is in some doubt; see the notes after the results.", "structure": {"cell": {"a": 6.246, "c": 9.881}, "sites": [["Sr", "2c", "1/3", "2/3", 0.25], ["In", "2b", 0, 0, 0], ["Mo", "2d", "2/3", "1/3", 0.25], ["F", "12i", 0.0427, 0.3918, 0.6403]], "relaxed_in": "r²SCAN+U (U = 2.7 eV on Mo)", "starting_structure": "a calculated one from the Alexandria database"}, "values": {"band_gap_eV": 3.66, "gap_type": "between opposite spins", "valence_top_at": "near k = (0.66, −0.33, 0.28)", "conduction_bottom_at": "Γ", "least_direct_gap_eV": 3.96, "least_direct_gap_at": "Γ", "band_gap_with_spin_orbit_eV": null, "sizes_of_the_largest_moments_within_atomic_spheres_μB": {"Mo": 1.76}}, "ground_state": {"method": "r²SCAN+U", "program": "dft", "energy_above_hull_meV_per_atom": 120, "band_gap_eV": 3.39, "magnetic_order": "ferromagnetic", "kind_of_order_is_decided_in_this_method": false}, "notes_on_the_results": {"notes": ["The valence top is in the majority spin, and the conduction bottom in the other.", "The remaining notes are on the crystal's structure and ground state.", "The lowest calculated mixture of competing phases rests on the fitted energy of Mo, with which that metal's compounds are usually off by 0.1 eV for each of its atoms, and seldom by over 0.3. Alloys and other metal-rich compounds of Mo are left out in r²SCAN+U, and one of them might lower the mixture.", "The magnetic order is undecided, since the lowest states are too close to rank with confidence.", "The gap depends on the order: in r²SCAN+U and on the same k-points, another state, with opposed spins and no net moment, has a gap that is 0.20 eV wider."]}, "run_times": {"this_property": ["HSE06 single point with band energies (18 atoms, 18 k-points, bands at 4 k-points, spin-polarised): 48 s on 16 vCPUs (AMD EPYC).", "PBEsol+U single point (18 atoms, 12 k-points, spin-polarised): 11 s on 4 vCPUs (AMD EPYC).", "HSE06 single point (18 atoms, 18 k-points, spin-polarised): 70 s on 16 vCPUs (AMD EPYC).", "Together these used 32 vCPU-minutes."]}}